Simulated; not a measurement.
{"material": "amorphous Zr₇₅Al₁₅Ta₁₀ oxide", "family": "amorphous high-κ oxides", "design": {"base": "Zr", "second": "Al", "second_percent": 15, "third": "Ta", "third_percent": 10, "fourth": null, "fourth_percent": 0, "nitrogen": 0}, "nominal_atomic_percent": {"Al": 5.04, "O": 66.39, "Ta": 3.36, "Zr": 25.21}, "method": "One cell of this glass, which learned potentials quenched from the melt and DFT then relaxed. One cell's values scatter about the glass's. Springs kept the hot anions from pairing. So fast a quench leaves more disorder than a real glass has, and the composition may really crystallise or unmix. VASP then calculated the cells in r²SCAN+rVV10 at one k-point, without spin. A cell counts as relaxed if no force is over 0.15 eV/Å. A learned potential proposes how the ions follow a strain or a field, and directions in which it slides are pinned. That can leave one cell's modulus a fifth too high. The moduli are Voigt's averages, an upper bound. Neighbours are counted within 1.32 times the cation's usual distance to its three nearest anions, and their means are over the cations. The mean bond length averages each kind of bond's median. The formation energy is from the elements' crystals and molecules, whose runs had their own cutoff and k-meshes, with no correction. The electrons' responses are plain r²SCAN's. The spectrum is of independent electrons on a finer mesh, with the empty bands raised by HSE06's shift. Tauc's line is fitted where α is 30,000 to 200,000 per cm, and no gap is given where it ends well below the cells' lowest transitions. The index is at 633 nm, from ε∞ in a finite field, with that spectrum's dispersion.", "check_against_measurements": {"summary": "Against measurements on dense films and bulk glasses of oxides and oxynitrides, this method's mean error, and its root-mean-square error in a change, were: density 1% low and 5% (45 cases); Young's modulus 18% low and 21% (29 cases); index 1% high and 3% (34 cases); dielectric constant κ 3% low and 37% (76 cases); Tauc gap 13% low and 23% (31 cases, and 1 with no value). Over amorphous materials of all sorts, they were 1% high and 2% for 50 bond lengths, and 1% high and 13% for 53 coordination numbers. No formation energy or thermal conductivity was compared.", "properties": {"density": {"bar": "met", "least_change_taken_as_resolved": "12%"}, "Young's modulus": {"bar": "missed, with an error in a change of 21% (23% among films), against a bar of 11% and 64% for predicting no change", "least_change_taken_as_resolved": "26%"}, "refractive index": {"bar": "missed, with an error in a change of 4.1% among films, against a bar of 3.5% and 19% for predicting no change", "least_change_taken_as_resolved": "7%"}, "dielectric constant κ": {"bar": "missed, with an error in a change of 37% (45% among films), against a bar of 15% and 90% for predicting no change", "least_change_taken_as_resolved": "57%"}, "Tauc gap": {"bar": "missed, with an error in a change of 23%, against a bar of 9% and 39% for predicting no change", "least_change_taken_as_resolved": "26%"}, "mean bond length": {"bar": "missed, with an error in a change of 2.7% among films, against a bar of 2% and 22% for predicting no change", "least_change_taken_as_resolved": "4%"}, "mean coordination number": {"bar": "missed, with an error in a change of 13% (15% among films), against a bar of 10% and 69% for predicting no change", "least_change_taken_as_resolved": "17%"}}}, "known_limit": "In the comparison with measurements, five of nine films with much La or Zr had a calculated κ of 1.6 to 1.8 times the measured one, though two of LaLuO₃ had a third too little. So a rise in κ that comes from adding either may not be real.", "atoms_in_the_cell": {"Al": 5, "O": 65, "Ta": 3, "Zr": 25}, "density_g_per_cm3": 5.686, "youngs_modulus_gpa": 140.767, "mean_coordination": 6.485, "mean_bond_length_angstrom": 2.104, "formation_energy_ev_per_atom": -3.53, "bulk_modulus_gpa": 136.341, "shear_modulus_gpa": 53.003, "failures": [], "structure_from_the_learned_potential": {"cubic_cell_side_angstrom": 10.683, "positions_angstrom": {"Al": [[5.11, 4.94, 1.805], [2.236, 8.338, 8.697], [9.748, 3.5, 0.359], [5.435, 0.27, 0.334], [8.595, 2.018, 8.465]], "O": [[4.839, 10.068, 5.818], [5.211, 8.886, 3.701], [9.044, 4.841, 10.09], [6.962, 4.518, 6.732], [8.938, 9.761, 2.401], [2.198, 3.675, 5.823], [9.375, 5.908, 7.518], [3.769, 4.636, 7.615], [1.585, 9.711, 9.845], [1.189, 1.534, 7.105], [1.453, 6.842, 5.584], [4.616, 9.45, 0.903], [10.041, 5.135, 5.074], [5.806, 6.168, 2.96], [5.04, 1.207, 3.67], [2.485, 9.254, 4.894], [6.108, 10.386, 9.446], [4.116, 3.615, 9.708], [9.052, 0.306, 8.508], [4.802, 6.892, 5.665], [9.077, 2.585, 6.792], [5.388, 3.166, 5.636], [6.596, 1.197, 6.997], [0.51, 4.164, 1.174], [3.981, 1.219, 0.339], [2.892, 9.843, 7.639], [7.131, 2.747, 9.044], [1.695, 2.081, 9.724], [0.708, 8.725, 1.962], [2.778, 7.53, 10.377], [7.228, 6.824, 5.549], [7.997, 1.339, 4.054], [2.79, 1.098, 4.947], [4.111, 1.847, 7.781], [0.486, 0.88, 1.176], [5.254, 3.609, 3.009], [0.758, 7.402, 8.192], [9.759, 2.281, 9.806], [6.546, 4.19, 1.008], [7.64, 3.995, 4.099], [7.314, 7.96, 1.207], [1.948, 5.102, 9.789], [3.425, 4.806, 1.248], [6.155, 8.617, 7.508], [0.81, 6.038, 2.955], [6.678, 1.02, 1.249], [0.308, 0.27, 4.564], [7.833, 7.273, 9.49], [8.654, 8.342, 7.331], [3.394, 7.108, 7.982], [5.999, 5.45, 8.884], [8.888, 3.171, 1.842], [10.154, 8.256, 4.467], [2.617, 2.592, 2.618], [0.655, 4.195, 7.801], [7.501, 9.445, 5.113], [0.101, 6.848, 0.169], [9.454, 9.424, 10.39], [5.265, 6.382, 0.485], [2.689, 10.514, 2.596], [0.104, 2.924, 3.909], [3.877, 4.999, 4.509], [0.286, 9.466, 6.75], [2.976, 7.59, 2.278], [8.847, 6.098, 1.889]], "Ta": [[1.662, 10.553, 6.277], [4.01, 10.421, 4.014], [6.032, 8.437, 5.609]], "Zr": [[0.029, 5.722, 9.113], [2.493, 9.239, 0.956], [7.952, 9.308, 8.91], [0.102, 3.525, 5.927], [3.744, 2.943, 4.369], [7.434, 6.371, 7.609], [2.904, 2.81, 0.499], [1.723, 6.011, 1.123], [9.476, 8.165, 1.303], [2.378, 3.058, 8.079], [7.46, 5.878, 0.31], [9.849, 4.689, 3.083], [0.063, 0.441, 9.944], [9.095, 10.168, 4.215], [6.001, 5.161, 4.755], [1.396, 7.877, 3.764], [5.482, 7.901, 1.885], [5.636, 3.444, 8.055], [7.401, 2.453, 5.594], [5.037, 0.087, 7.706], [3.103, 5.893, 6.177], [7.01, 2.544, 2.37], [3.958, 5.827, 9.501], [1.092, 1.341, 3.019], [10.264, 7.491, 6.428]]}}, "structure_relaxed_by_dft": {"cubic_cell_side_angstrom": 10.53, "positions_angstrom": {"Al": [[4.712, 5.066, 1.926], [2.507, 8.291, 8.65], [9.64, 3.283, 0.194], [5.431, 0.154, 0.433], [8.152, 1.864, 8.373]], "O": [[5.341, 10.046, 5.752], [5.633, 8.757, 3.688], [9.234, 4.704, 9.82], [6.653, 4.473, 6.621], [9.646, 0.249, 2.469], [1.748, 3.078, 5.782], [9.201, 5.513, 7.065], [3.556, 4.735, 7.483], [1.741, 9.641, 9.538], [0.983, 0.782, 7.457], [1.131, 6.598, 5.218], [4.719, 9.247, 1.224], [9.482, 5.418, 4.679], [5.67, 6.121, 3.06], [5.017, 1.15, 3.328], [2.828, 8.666, 5.154], [5.967, 10.107, 9.368], [3.855, 3.497, 9.534], [8.711, 0.122, 8.256], [4.981, 6.866, 5.721], [8.889, 2.619, 6.752], [5.171, 2.919, 5.596], [6.563, 1.521, 7.372], [0.407, 3.399, 1.36], [3.834, 0.945, 0.357], [3.113, 9.648, 7.484], [7.092, 3.133, 9.172], [1.439, 2.328, 9.522], [1.022, 8.473, 1.627], [2.889, 7.623, 10.371], [7.416, 6.666, 5.452], [7.758, 0.991, 4.327], [3.163, 0.791, 5.214], [3.968, 1.775, 7.723], [1.255, 0.795, 0.91], [4.804, 3.746, 3.18], [1.339, 7.292, 7.722], [9.377, 1.945, 9.712], [5.829, 3.951, 1.011], [7.303, 3.776, 3.982], [7.514, 8.692, 0.927], [1.781, 5.34, 9.657], [3.146, 4.741, 1.146], [6.458, 8.322, 7.476], [0.252, 6.126, 2.448], [6.673, 1.075, 1.146], [0.663, 0.676, 4.583], [7.659, 6.849, 9.532], [9.031, 7.783, 7.697], [3.818, 7.181, 8.081], [5.85, 5.274, 8.858], [8.31, 3.47, 1.419], [9.769, 8.239, 3.574], [2.484, 2.373, 2.738], [0.681, 4.329, 7.638], [8.094, 8.992, 5.389], [10.449, 6.917, 10.504], [9.618, 9.374, 10.277], [5.235, 6.338, 0.582], [2.673, 9.869, 2.959], [10.083, 3.09, 3.909], [3.523, 4.963, 4.914], [0.216, 9.109, 5.782], [2.893, 6.943, 2.632], [8.122, 6.211, 1.707]], "Ta": [[1.71, 10.266, 6.082], [4.239, 10.17, 3.996], [6.324, 8.314, 5.548]], "Zr": [[10.52, 6.033, 8.688], [2.592, 9.629, 0.87], [7.935, 8.996, 9.164], [10.258, 3.925, 5.888], [3.381, 2.878, 4.499], [7.291, 6.246, 7.583], [2.656, 2.648, 0.563], [1.681, 6.312, 1.004], [9.478, 7.992, 1.396], [2.275, 3.103, 7.883], [7.284, 5.016, 10.523], [9.36, 4.756, 2.823], [0.16, 0.402, 9.401], [9.363, 10.218, 4.322], [5.635, 5.034, 4.786], [1.539, 7.907, 3.632], [6.002, 7.746, 1.809], [5.435, 3.353, 7.976], [7.22, 2.388, 5.539], [4.934, 0.056, 7.669], [2.971, 6.458, 6.265], [6.512, 2.579, 2.325], [3.875, 5.71, 9.499], [0.528, 1.672, 2.702], [9.57, 7.292, 5.706]]}}, "run_times": ["melt and quench on the learned potential PET-MAD-S 1.6 (with VASP's single points, to correct its pressure), 6 runs (96 to 104 atoms): 3,567 to 4,162 s each on 4 vCPUs (Intel Xeon).", "r²SCAN+rVV10 relaxation in VASP, 6 runs (96 to 104 atoms): 355 to 1,704 s each on 16 vCPUs (AMD EPYC, Intel Xeon).", "r²SCAN response to a field in VASP, 4 runs (96 to 98 atoms): 1,062 to 2,547 s each on 16 vCPUs (AMD EPYC, Intel Xeon).", "r²SCAN+rVV10 force constants in VASP, 4 runs (96 to 98 atoms): 428 to 668 s each on 16 vCPUs (AMD EPYC).", "r²SCAN+rVV10 elastic constants in VASP, 6 runs (96 to 104 atoms): 744 to 1,324 s each on 16 vCPUs (AMD EPYC, Intel Xeon).", "HSE06 levels in VASP, 4 runs (96 to 98 atoms): 163 to 339 s each on 16 vCPUs (AMD EPYC, Intel Xeon).", "r²SCAN optical spectrum in VASP, 4 runs (96 to 98 atoms): 504 to 1,095 s each on 16 vCPUs (AMD EPYC, Intel Xeon)."]}